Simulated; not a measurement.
{"formula": "SbO(AsO4)", "space_group": "P2_12_12_1", "property": "lattice thermal conductivity", "of": {"temperature_K": 300}, "method": {"name": "the phonons' Boltzmann equation with three-phonon, four-phonon and isotope scattering, and wave-like tunnelling between branches, on forces from r²SCAN", "program": "The DFT code, phono3py 4.13 and FourPhonon 1.3, with our own scripts for the force constants", "known_error": "In our test of r²SCAN near 300 K on 44 crystals that are bonded in three dimensions, it lay typically 13% above single crystals' measured values and 50% above polycrystals', and one in ten was off by a factor of 2."}, "notes": ["The crystal is taken as perfectly ordered, and any mixing of its elements on one kind of site, as in a solid solution, would usually lower the conductivity, and greatly if their masses differ widely.", "The conductivity is a mean over directions, for the perfect lattice as it is at 0 K, whether or not that survives to this temperature.", "The force constants were fitted to the forces in 70 randomly displaced supercells, with Born charges found by perturbation theory with r²SCAN.", "The strongest bonds set the cubic forces' share, which says little of a loosely held atom.", "The carriers' medians are weighted by the heat that each mode carries, and that of the free path needn't be the product of the other two. These medians follow whichever modes still carry the heat, so more scattering can raise them.", "The carriers' speed along a direction is only its part that way, and the figures that name no direction are of the mean.", "Branches are counted from the lowest at each wavevector.", "The phonons' mesh has 225 wavevectors, and a listed mode's share of the heat is that of all its equivalent wavevectors together. The modes nearest Γ also stand for the longer waves that the mesh misses, so their shares, and those of the lowest frequencies, depend on the mesh.", "Tunnelling between branches is in the conductivity, and is left out of the shares of the heat and of the medians.", "The grains' walls are taken to scatter every phonon. The values by axis within one grain have the bulk crystal's tunnelling.", "An element's sites are numbered in the order in which the structure lists them.", "Wavevectors q are in the reciprocal axes of the conventional cell.", "The values leave out spin–orbit coupling.", "The remaining notes are on the crystal's structure and ground state.", "The gap in r²SCAN is typically 20 to 30% too narrow, by our tests."], "caution": "The crystal's structure or ground state is in some doubt; see the notes after the results.", "values": {"conductivity_W_per_m_K": 6.1, "conductivity_by_axis_W_per_m_K": {"a": 9.4, "b": 3.8, "c": 5.1}, "isotopically_pure_conductivity_W_per_m_K": 6.2, "conductivity_in_100_nm_grains_W_per_m_K": 3.7, "conductivity_by_axis_within_one_100_nm_grain_W_per_m_K": {"a": 5.7, "b": 2.3, "c": 3.0}, "frequency_below_which_heat_is_carried_in_100_nm_grains_cm-1": {"50%": 69, "90%": 170}, "percent_of_heat_by_the_lowest_three_branches_in_100_nm_grains": 56, "lattice_thermal_diffusivity_mm2_per_s": 3.0, "isochoric_heat_capacity_MJ_per_m3_K": 2.05, "heat_carriers": {"median_free_path_nm": 56, "median_speed_km_per_s": 2.9, "median_lifetime_ps": 18, "percent_of_heat_capacity_that_carries_half_the_heat": 0.79}, "heat_carriers_along_the_best_direction": {"median_speed_km_per_s": 2.4, "median_lifetime_ps": 18, "percent_of_heat_capacity_that_carries_half_the_heat": 0.52}, "heat_carriers_along_the_worst_direction": {"median_speed_km_per_s": 2.2, "median_lifetime_ps": 18, "percent_of_heat_capacity_that_carries_half_the_heat": 0.27}, "frequency_below_which_heat_is_carried_cm-1": {"50%": 54, "90%": 128}, "percent_of_heat_by_frequency_cm-1": {"0 to 40": 33, "40 to 60": 25, "60 to 80": 17, "80 to 100": 9, "100 to 120": 3, "120 to 140": 3, "140 to 160": 2, "160 to 180": 2, "180 to 200": 1, "over 200": 4}, "percent_of_heat_by_branch": {"1": 26, "2": 30, "3": 11, "4": 15, "5": 2, "6": 1, "7 to 84": 15}, "modes_that_carry_the_most_heat": [{"branch": 2, "at": "q = (0, 1/5, 0)", "equivalent_wavevectors": 2, "frequency_cm-1": 29, "speed_km_per_s": 3.8, "lifetime_ps": 100, "percent_of_heat": 4.3}, {"branch": 2, "at": "q = (1/9, 0, 0)", "equivalent_wavevectors": 2, "frequency_cm-1": 30, "speed_km_per_s": 3.7, "lifetime_ps": 94, "percent_of_heat": 3.9}, {"branch": 1, "at": "q = (1/9, 0, 0)", "equivalent_wavevectors": 2, "frequency_cm-1": 26, "speed_km_per_s": 3.6, "lifetime_ps": 90, "percent_of_heat": 3.6}, {"branch": 2, "at": "q = (0, 0, 1/5)", "equivalent_wavevectors": 2, "frequency_cm-1": 27, "speed_km_per_s": 3.6, "lifetime_ps": 94, "percent_of_heat": 3.5}, {"branch": 2, "at": "q = (1/9, 1/5, 1/5)", "equivalent_wavevectors": 8, "frequency_cm-1": 41, "speed_km_per_s": 3.1, "lifetime_ps": 31, "percent_of_heat": 2.7}, {"branch": 1, "at": "q = (1/9, 0, 1/5)", "equivalent_wavevectors": 4, "frequency_cm-1": 29, "speed_km_per_s": 2.8, "lifetime_ps": 64, "percent_of_heat": 2.5}, {"branch": 4, "at": "q = (1/9, 0, 1/5)", "equivalent_wavevectors": 4, "frequency_cm-1": 63, "speed_km_per_s": 4.7, "lifetime_ps": 23, "percent_of_heat": 2.5}, {"branch": 1, "at": "q = (1/9, 1/5, 1/5)", "equivalent_wavevectors": 8, "frequency_cm-1": 35, "speed_km_per_s": 3.2, "lifetime_ps": 26, "percent_of_heat": 2.4}], "heat_capacity_weighted_anharmonic_linewidth_percent_of_frequency": 1.3, "cubic_forces_at_classical_thermal_displacements_percent_of_harmonic": 14, "four_phonon_percent_of_heat_carrying_phonons_scattering": 10, "tunnelling_percent_of_conductivity": 4}, "structure": {"cell": {"a": 4.923, "b": 8.789, "c": 9.215}, "sites": [["Sb", "4a", 0.1171, 0.152, 0.3972], ["As", "4a", 0.1069, 0.5291, 0.7879], ["O", "4a", 0.0503, 0.5011, 0.9675], ["O", "4a", 0.0797, 0.8243, 0.0283], ["O", "4a", 0.1778, 0.6123, 0.2454], ["O", "4a", 0.1869, 0.0201, 0.8061], ["O", "4a", 0.2226, 0.706, 0.7494]], "relaxed_in": "r²SCAN", "starting_structure": "a calculated one from the Materials Project"}, "ground_state": {"method": "r²SCAN", "program": "dft", "energy_above_hull_meV_per_atom": 0, "magnetic_order": "none"}, "notes_on_the_results": {"notes": ["The conductivity would be 12% higher without four-phonon scattering, and 2% lower in the relaxation-time approximation.", "Our own correction for the longest sound waves, which phono3py's mesh samples poorly, gives 16% of the conductivity.", "Tunnelling isn't calculated again for the mean values without four-phonon scattering, with one isotope of each element and in grains, but is held at 0.26 W/(m K).", "By the fitted force constants, the lowest optical mode at Γ is 33 cm⁻¹, with 40% of its kinetic energy on O (15% on O4), 35% on As and 25% on Sb; and the lowest mode of the waves that double the cell, at q = (0, 1/2, 1/2), is 53 cm⁻¹, with 52% of its kinetic energy on Sb, 27% on O and 21% on As. Under 40 cm⁻¹ the fit can be off by tens of cm⁻¹, and can hide a weak instability.", "A separate calculation of its harmonic spectrum, by frozen waves, found no imaginary mode at its own wavevectors.", "The remaining notes are on the crystal's structure and ground state.", "Only estimates put some other structures of this formula higher, so one may still be lower. They rest partly on a stored DFT result in the DFT code's r²SCAN+rVV10, shifted by a fit to the scale of the DFT code's r²SCAN, and partly on a structure that a learned potential relaxed, and DFT didn't."]}, "run_times": {"this_property": ["Drawing of randomly displaced supercells: 2 s on 4 vCPUs (AMD EPYC).", "r²SCAN single point, 74 runs: from 8 s (84 atoms, 4 k-points) to 50 s (140 atoms, 6 k-points) on 16 vCPUs (AMD EPYC), summing to 24 min.", "r²SCAN DFPT permittivity and Born charges with their ground state (28 atoms, 54 k-points, further k-points of its own for the field's response): 41 s on 16 vCPUs (AMD EPYC).", "phono3py and FourPhonon, phonon Boltzmann transport with three-phonon scattering and randomly sampled four-phonon processes, after a fit of force constants to given forces (28 atoms, 225 three-phonon q-points): 8.2 min on 16 vCPUs (AMD EPYC).", "Together these used 8.9 vCPU-hours."]}}